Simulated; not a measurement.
{"material": "amorphous C₆₄Si₃₆ at 2.861 g/cm³", "nominal_atomic_percent": {"C": 64.0, "Si": 36.0}, "how_its_cells_were_made": "Learned potentials (NEPs) cooled 6 melts of about 100 atoms (starting temperature 3700 to 4300 K) at 8.7 to 38 K/ps, at the stated density. Of several coolings of each, the amorphous one of lowest energy was annealed by the learned potential PET-MAD. The amorphous ones were 3 from NEP89 and 2 from the NEP fitted to PBEsol. VASP, in r²SCAN+rVV10 without spin, then relaxed each glass's atoms at 0 K. Springs hindered gas molecules from forming while it was hot. The density is an input. So fast a quench leaves far more dangling bonds than a real film has, and the composition may really crystallise or unmix.", "remarks": ["Some of these results are doubtful; see the notes after them."], "cells": 5, "density": {"method": "It's an input.", "g_per_cm3": 2.86}, "pressure": {"method": "The static pressure at that density, in r²SCAN+rVV10 by our DFT code.", "known_error": "It was within 1.5 GPa of VASP's in 19 films. It depends on the quench, and isn't a prediction of a deposited film's stress.", "gpa": 0.6}, "thermal_conductivity": {"method": "Calculated by the harmonic theory of Allen and Feldman, in r²SCAN+rVV10 without spin, by our plane-wave PAW DFT code. That relaxed each cell's atoms again at its volume, to 0.003 eV/Å, and found its force constants by perturbation theory, at 500 eV and the k-point (¼, ¼, ¼). They were interpolated to 4×4×4 wavevectors, with the long-ranged forces of the Born charges. Those forces are left out in cells 1, 2, 3 and 5, where the filled and empty levels at that k-point, which may be a defect's, lie within 0.5 eV, and the levels there are smeared by 0.05 eV. A mode's diffusivity sums its couplings to the others by the heat flux, and we gave that sum's delta function a Gaussian's standard deviation of 2 meV, which is four spacings of the lower half of the modes. The modes have Bose–Einstein statistics, and the structure is frozen at every temperature. Anharmonicity, the long free paths of sound waves, any electrons' heat and a film's interfaces are left out.", "known_error": "It failed its check, and can read far too low. For 17 films of silicon nitride, silicon and carbon at room temperature, it gave a median 0.7 of the measured value, and 0.4 to 1.0 for eight in ten. It told them apart no better than one constant does. Hydrogenated silicon came out at a third of the measured value, and a bulk diamond-like carbon at under a tenth. Three carbon films read 0.8 to 1.5 at room temperature, and 0.4 to 0.9 at 100 K.", "numerical_tests": "In tests on ten networks' cells, more k-points moved the value at 300 K by 1% or less, and the Born charges' forces by up to 3%. Twice the atoms raised silicon's by 11%. VASP's force constants, with our own sum, agreed within about 1% in one cell.", "cautions": ["Some of these results are doubtful; see the notes after them."], "at_300_k_w_per_m_k": 1.3, "its_standard_error_over_the_cells": 0.05, "by_cell_at_300_k_w_per_m_k": {"1": 1.26, "2": 1.2, "3": 1.27, "4": 1.48, "5": 1.32}, "thermal_diffusivity_at_300_k_mm2_per_s": 0.618, "by_temperature_w_per_m_k": {"100 K": 0.5, "150 K": 0.81, "200 K": 1.04, "250 K": 1.19, "300 K": 1.3, "400 K": 1.44, "500 K": 1.52, "600 K": 1.57}, "notes_on_the_results": {"cautions": ["In cells 1, 2, 4 and 5, halving or doubling the Gaussian changes the value at 300 K by 10 to 16%.", "In every cell, halving or doubling the Gaussian changes the value at 100 K by 20 to 35%."]}}, "minimum_thermal_conductivity": {"method": "Cahill and Pohl's formula, for comparison, with the speeds of sound from Voigt's averages of VASP's r²SCAN+rVV10 elastic constants. For those a learned potential proposed how the ions follow a strain.", "known_error": "For 17 films, the value at 300 K was a median 0.75 of the measured one, and 0.55 to 1.5 for eight in ten. It told them apart no better than one constant does.", "longitudinal_and_transverse_speeds_km_per_s": [10.9, 6.55], "at_300_k_w_per_m_k": 1.7, "at_high_temperature_w_per_m_k": 2.8}, "thermodynamics": {"method": "Our harmonic sums over the same r²SCAN+rVV10 modes of our DFT code, at constant volume.", "known_error": "They weren't checked against measurements. They leave out anharmonicity, expansion, the glass transition and the configurational entropy.", "heat_capacity_j_per_g_k": {"100 K": 0.15, "150 K": 0.312, "200 K": 0.472, "250 K": 0.616, "300 K": 0.738, "400 K": 0.924, "500 K": 1.05, "600 K": 1.13}, "vibrational_entropy_at_300_k_j_per_k_and_mole_of_atoms": 9.04, "zero_point_energy_mev_per_atom": 118.0}, "vibrations": {"method": "Our sums over the same harmonic r²SCAN+rVV10 modes and Allen–Feldman diffusivities of our DFT code, with the cells pooled. A participation ratio is 1 where all atoms share a mode's energy equally.", "known_error": "They weren't checked against measurements. In four cells of various glasses, VASP's wavenumbers agreed within about 5 cm⁻¹ (root mean square). So small a cell describes the lowest band poorly, and overstates a localised mode's participation ratio.", "columns": ["per cent of the modes", "their mean diffusivity in mm²/s", "per cent of the conductivity at 300 K", "their mean participation ratio at Γ", "per cent of the infrared intensity at Γ, by the Born charges of cell 4"], "by_wavenumber_per_cm": {"0 to 100": [0.6, 4.313, 7.4, 0.09, 0.0], "100 to 200": [4.5, 1.553, 20.4, 0.35, 0.2], "200 to 300": [10.7, 0.857, 24.9, 0.38, 1.6], "300 to 400": [13.3, 0.699, 22.7, 0.4, 2.6], "400 to 500": [11.1, 0.561, 13.2, 0.41, 4.8], "500 to 600": [10.1, 0.34, 6.2, 0.4, 9.2], "600 to 700": [10.0, 0.173, 2.5, 0.29, 20.0], "700 to 800": [10.5, 0.127, 1.5, 0.23, 21.9], "800 to 900": [9.6, 0.093, 0.8, 0.16, 17.4], "900 to 1000": [6.6, 0.06, 0.3, 0.13, 6.0], "1000 to 1100": [4.2, 0.028, 0.1, 0.09, 3.0], "1100 to 1200": [2.9, 0.024, 0.0, 0.07, 4.2], "1200 to 1300": [2.2, 0.021, 0.0, 0.07, 4.2], "1300 to 1400": [1.7, 0.014, 0.0, 0.05, 3.8], "1400 to 1500": [1.3, 0.007, 0.0, 0.03, 0.9], "1500 to 1600": [0.7, 0.002, 0.0, 0.03, 0.1], "1600 to 1700": [0.2, 0.009, 0.0, 0.03, 0.0]}}, "notes_on_the_results": {"remarks": ["1 of the 6 melts ended with crystallites or stacked layers, and is left out."]}, "run_times": ["r²SCAN+rVV10 relaxation, perturbation theory and Allen–Feldman sums in our DFT code, 4 runs (100 atoms): 360 to 414 s each on 16 vCPUs (AMD EPYC).", "r²SCAN+rVV10 relaxation, perturbation theory with a field and Allen–Feldman sums in our DFT code (100 atoms): 524 s on 16 vCPUs (AMD EPYC)."]}